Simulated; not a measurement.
{"formula": "FeTa2S6", "space_group": "Cm", "property": "band gap", "method": {"name": "HSE06, without phonons or spin–orbit coupling, but for the values that name the coupling", "program": "dft", "known_error": "In our tests on eight compounds of Cr, Fe, Co or Ni without moments, HSE06's gap was always wider than the measured one, by 0.5 to 2.3 eV, about as much as it lay above plain r²SCAN's."}, "notes": ["If this gap lies between the filled and the empty d levels of Fe, HSE06 may overstate it, since in pyrite it sets such levels over 1 eV farther apart than GW does (Zhang and Jiang, 2021, Front. Chem. 9, 747972).", "HSE06's band edges were sought on its k-mesh, at points where the ground state's bands lie at or near their edges, and where its own levels pointed to a narrower gap. So a place that symmetry doesn't fix is usually taken from those bands, and is only rough.", "The change that spin–orbit coupling makes to the gap is from HSE06 made self-consistent with it.", "Coordinates of k are in the reciprocal axes of the conventional cell."], "values": {"band_gap_eV": 1.88, "gap_type": "indirect", "valence_top_at": "Γ", "conduction_bottom_at": "near k = (0.56, 0, −0.21)", "least_direct_gap_eV": 2.09, "least_direct_gap_at": "Γ", "band_gap_with_spin_orbit_eV": 1.79, "least_direct_gap_with_spin_orbit_eV": 2.01}, "structure": {"cell": {"a": 5.59, "b": 9.678, "c": 6.384, "beta": 106.78}, "sites": [["Fe", "2a", 0, 0, 0], ["Ta", "4b", -0.0003, 0.3333, 0.0004], ["S", "2a", 0.6031, 0, 0.7535], ["S", "2a", 0.7646, 0, 0.2456], ["S", "4b", 0.0765, 0.1582, 0.754], ["S", "4b", 0.2392, 0.1582, 0.2468]], "relaxed_in": "r²SCAN+rVV10", "starting_structure": "a calculated one, made by putting other elements into a structure from the Materials Project or the Crystallography Open Database and relaxing it with the learned potential PET-OMat"}, "ground_state": {"method": "r²SCAN+rVV10", "program": "dft", "energy_above_hull_meV_per_atom": 42, "band_gap_eV": 1.34, "band_gap_with_spin_orbit_eV": 1.25, "magnetic_order": "none"}, "run_times": {"this_property": ["HSE06 single point with band energies, 2 runs (9 atoms): 15 s (3×3×3 k-mesh, bands at 1 k-point) and 25 s (100 k-points, bands at 9 k-points) on 16 vCPUs (AMD EPYC).", "HSE06+SOC single point with band energies (9 atoms, 3×3×3 k-mesh, bands at 1 k-point): 90 s on 16 vCPUs (AMD EPYC).", "Together these used 35 vCPU-minutes."]}}